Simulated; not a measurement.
{"formula": "ICl", "space_group": "P2_1/c", "property": "band gap", "method": {"name": "HSE06, without phonons or spin–orbit coupling, but for the values that name the coupling", "program": "dft", "known_error": "In our tests on 150 semiconductors to which it gave 1 to 4 eV, HSE06 missed the measured gap by 0.3 eV on average, and was up to about 1 eV too narrow in ionic ones."}, "notes": ["HSE06's band edges were sought on its k-mesh, at points where the ground state's bands lie at or near their edges, and where its own levels pointed to a narrower gap. So a place that symmetry doesn't fix is usually taken from those bands, and is only rough.", "The change that spin–orbit coupling makes to the gap is from HSE06 made self-consistent with it.", "In our tests on 16 gaps under 4 eV, HSE06 with the coupling was 0.2 eV narrower than measured on average, and it can be 1 eV narrower in an ionic crystal.", "Coordinates of k are in the reciprocal axes of the conventional cell."], "structure": {"cell": {"a": 8.884, "b": 8.109, "c": 7.385, "beta": 91.13}, "sites": [["I", "4e", 0.0254, 0.1176, 0.2571], ["I", "4e", 0.3116, 0.0218, 0.1151], ["Cl", "4e", 0.2347, 0.6942, 0.1214], ["Cl", "4e", 0.4015, 0.1979, 0.5963]], "relaxed_in": "r²SCAN+rVV10", "starting_structure": "a calculated one from the Materials Project"}, "values": {"band_gap_eV": 2.31, "gap_type": "indirect", "valence_top_at": "zone-boundary point k = (0.5, 0, 0)", "conduction_bottom_at": "near k = (0.5, 0.43, 0)", "least_direct_gap_eV": 2.46, "least_direct_gap_at": "near k = (0.47, 0.43, −0.08)", "band_gap_with_spin_orbit_eV": 2.2, "least_direct_gap_with_spin_orbit_eV": 2.37}, "ground_state": {"method": "r²SCAN+rVV10", "program": "dft", "energy_above_hull_meV_per_atom": 0, "band_gap_eV": 1.56, "band_gap_with_spin_orbit_eV": 1.48, "magnetic_order": "none"}, "run_times": {"this_property": ["HSE06 single point with band energies (16 atoms, 3×3×3 k-mesh, bands at 11 k-points): 31 s on 32 vCPUs (AMD EPYC).", "HSE06 single point with band energies (16 atoms, 8 k-points, bands at 3 k-points): 24 s on 16 vCPUs (AMD EPYC).", "HSE06+SOC single point with band energies (16 atoms, 8 k-points, bands at 3 k-points): 99 s on 32 vCPUs (AMD EPYC).", "Together these used 76 vCPU-minutes."]}}